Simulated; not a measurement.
{"subject": "A step of wet etching: the Si–O bond of Si(OSiH₃)₃–OSiH₃, attacked in water by H₃O⁺ (hydrolysis), with 3 further water molecules", "context": "The cluster is a free molecule that stands for one site of SiO₂, with no lattice to hold it. The etchant is met in acid baths. Clusters and etchants are crossed systematically, so this needn't be a workable etch, and one step's rate isn't a film's etch rate.", "cluster_smiles": "[SiH3]O[Si:1](O[SiH3])(O[SiH3])[O:2][SiH3]", "etchant_smiles": "[OH3+:3]", "numbered_atoms": "1 is the centre, 2 leaves it, and 3 or an atom like it attacks. Protons on N, O, S and halogens are free to move, so the names are of the starting forms.", "total_charge": 1, "method": {"search": "A learned potential (OrbMol-v2), with a correction for the solvent that we fitted to DFT, searched at random for the complexes, intermediates and saddles, with protons passing directly or by way of the other molecules. It kept only paths on which the named etchant breaks the named bond, though a water may bind the centre too, and which leave the cluster's other bonds whole. So an attack by another of the molecules, on another bond or on a capping group may be faster. Most of that search ran on a quicker network that we taught to copy the potential, which then refined the lowest. All structures are closed shells, so no path by way of radicals, or of the solid's own electrons and holes, was searched.", "structures_and_vibrations": "B3LYP-D4 in PySCF, in a C-PCM continuum of water with SMD's radii (but at least 2 Å for metals), then converged the lowest candidates, followed each saddle downhill to both its ends by relaxations in short steps, and gave the vibrations, by differences of its forces. Its basis is def2-SVP on H to F, and def2-TZVP on heavier atoms without the main groups' f functions, with diffuse functions on N, chalcogens and halogens. Every structure, vibration and energy here is from DFT or beyond. ", "energies": "Final energies are single points by PySCF, in the def2-TZVPD basis with density fitting, in SMD's continuum of water at 25 °C, with SMD18's radii for Br and I and at least 2 Å for each metal. Elements past Kr have def2's scalar-relativistic core potentials, and there is no other relativity, no spin–orbit coupling and no counterpoise correction. The second continuum is C-PCM, with 1.2 times the van der Waals radii (1.32 Å for H, and at least 2.4 Å for metals) and no surface tensions. The values in a vacuum are on the same structures. There most ions with two or more negative charges don't bind their last electrons, which only the basis holds in. CCSD(T) is a composite estimate of its basis limit in a vacuum, with ωB97M-V's solvation energy added: Hartree–Fock in quadruple zeta, MP2's correlation extrapolated from triple and quadruple zeta (both by PySCF), and Psi4's DLPNO-CCSD(T) less its local MP2 in triple zeta, with its normal cut-offs, but for a tight one on pairs and looser ones on triples. The bases are jun-cc-pV(n+d)Z for H, B to F and Al to Cl, cc-pwCVnZ for the d block, and aug-cc-pwCVnZ less its highest diffuse shell for the heavier p block, with core potentials from Cu on. The d block's outer cores and the heavier p block's d shells are correlated, and other cores are frozen. On 14 small reactions of ours, the local approximation was 0.014 eV (0.6% of their mean size) from canonical CCSD(T) on average, and at most 0.04 eV (3%), and bound every complex a little too weakly.", "charges_and_bond_orders": "Charges, Wiberg's bond orders (both in intrinsic atomic orbitals) and frontier levels are ωB97M-V's in SMD. Atoms are numbered by their lines in that point's own structure, and angles are in degrees.", "free_energies": "A free energy adds to each method's energy the zero-point and thermal terms of a rigid rotor and harmonic oscillator, with Grimme's free-rotor entropy for soft modes, at 1 mol/L. Each state is the lowest arrangement that was found for it, with no symmetry number or entropy of conformers, so values are for one bond. Changes of conformer and of hydrogen bonds, the moves of protons away from an intermediate's centre or within the reactants' and products' complexes, and a metal's uptake of water are all taken to be fast.", "barriers_and_rates": "The barrier is the largest rise in free energy along the path, from the separate reactants, their complex, or any intermediate that is reached before that rise's top. B3LYP-D4, with estimated thermal terms, judges which minima off the path are so reached. But where such a minimum seemed deep enough to raise the barrier, and its way in lay within about 30 kJ/mol of that top, ωB97M-V at 25 °C settles it for all methods. Every method's barrier is along the path that is lowest by ωB97M-V, which needn't be its own lowest. Rates are Eyring's, with no tunnelling or recrossing. The continuum is that of pure water at 25 °C at every temperature, which is a rough stand-in for a hot or concentrated bath, and its own entropy is counted in the energy. Bringing molecules together costs a gas's entropy here, so a barrier from the separate reactants probably grows too fast with temperature, by roughly 15 kJ/mol in 100 K, and these rates give no reliable activation energy."}, "known_errors": "These calculations missed their check against measurements, in every method. On 31 measured rates of molecules in water, ωB97M-V's barriers are 13 kJ/mol (17%) off on average, which is over a hundredfold in rate. It orders 49 of 53 clearly different pairs of molecules' rates rightly, but its differences are about as far off as the measured ones are large. Against 19 etch rates of Si, Ge and their compounds, each taken as one site's barrier, it's 27 kJ/mol (30%) off, and orders only 16 of 21 clear pairs rightly, so it doesn't predict selectivities. Its 22 activation energies are 30 kJ/mol (51%) too low on average. No molecule tested an oxidation, fluoride's attack on Si, or any bond of Si or Ge but Si–O, and nothing tested HfO₂, ZrO₂, a low-k film or any III–V compound but AlN. For Si–O bonds, ωB97M-V's barriers are 13 kJ/mol (19%) too high on average for four methylsiloxanes with H₃O⁺ and OH⁻, but 30 (30%) too low against six etch rates of silica. H₃O⁺ has to stay beside the bond, and one of its own few waters attacks, so its barrier is probably higher than in a bath. Water's own path also runs in such a bath, so a barrier above water's doesn't mean that this etchant slows the step. In our own tests, three new searches in place of the one, with an earlier and less thorough way of following them up, moved 102 barriers by 4 kJ/mol (6%) on average, 13 of them by over 10, and by at most 26. Converging and vibrating the structures again in a triple-zeta basis on every atom moved 21 smaller cases' barriers by 1.2 kJ/mol (1.4%) on average, and by at most 4. The forces leave out the grid's response. Adding it, on a finer grid, moved 34 structures' free energies by 0.3 kJ/mol on average (0.4% of a typical barrier), and by at most 3.", "separate_reactants": {"about": "The zero of every level is the cluster alone at 1 mol/L, and the etchant together with its waters at 1 mol/L, each in the continuum.", "cluster": {"centre": "Si3", "centre's_charge": 1.95, "centre's_neighbours": [{"atoms": "Si3–O8", "group": "O(Si), which leaves", "length_ang": 1.62, "bond_order": 0.73, "charge": -1.02, "hydrogen_bonds_accepted": 0}, {"atoms": "Si3–O2", "group": "O(Si)", "length_ang": 1.618, "bond_order": 0.73, "charge": -1.01, "hydrogen_bonds_accepted": 0, "angle_from_the_leaving_atom": 110}, {"atoms": "Si3–O4", "group": "O(Si)", "length_ang": 1.62, "bond_order": 0.73, "charge": -1.02, "hydrogen_bonds_accepted": 0, "angle_from_the_leaving_atom": 110}, {"atoms": "Si3–O6", "group": "O(Si)", "length_ang": 1.615, "bond_order": 0.74, "charge": -1.01, "hydrogen_bonds_accepted": 0, "angle_from_the_leaving_atom": 110}], "highest_filled_eV": -11.039, "lowest_empty_eV": 0.713, "imaginary_modes_counted_as_real_per_cm": ["9i"]}, "etchant_with_its_waters": {"molecules": "H₃O⁺ + 3 H₂O", "highest_filled_eV": -12.24, "imaginary_modes_counted_as_real_per_cm": ["30i"]}}, "mechanism": "associative: the centre takes a new group, and the bond breaks afterwards", "lowest_path_found": [{"point": "the reactants' complex", "molecules": "Si₅H₁₂O₄ + H₃O⁺ + 3 H₂O", "free_energy_at_25_C_kJ_per_mol": {"ωB97M-V": 44.3, "PBE0-D3(BJ)": 38.6, "r²SCAN-D4": 40.8, "LC-ωPBE-D3(BJ)": 42.8, "ωB97M-V in C-PCM": 50.5}, "energy_without_thermal_terms_by_ωB97M-V_kJ_per_mol": -31.9, "centre": "Si3", "centre's_charge": 1.93, "centre's_neighbours": [{"atoms": "Si3–O8", "group": "O(Si), which leaves", "length_ang": 1.626, "bond_order": 0.73, "charge": -1.0, "hydrogen_bonds_accepted": 1}, {"atoms": "Si3–O2", "group": "O(Si)", "length_ang": 1.626, "bond_order": 0.73, "charge": -1.0, "hydrogen_bonds_accepted": 1, "angle_from_the_leaving_atom": 108}, {"atoms": "Si3–O4", "group": "O(Si)", "length_ang": 1.627, "bond_order": 0.72, "charge": -1.0, "hydrogen_bonds_accepted": 1, "angle_from_the_leaving_atom": 108}, {"atoms": "Si3–O6", "group": "O(Si)", "length_ang": 1.607, "bond_order": 0.76, "charge": -1.0, "hydrogen_bonds_accepted": 0, "angle_from_the_leaving_atom": 110}]}, {"point": "saddle 1", "what": "Between the two ends of its descents, Si3–O12 forms.", "unstable_mode_per_cm": "16i", "that_mode_mostly_changes": ["Si3–O12"], "free_energy_at_25_C_kJ_per_mol": {"ωB97M-V": 98.9, "PBE0-D3(BJ)": 100.8, "r²SCAN-D4": 98.8, "LC-ωPBE-D3(BJ)": 97.9, "ωB97M-V in C-PCM": 109.2}, "energy_without_thermal_terms_by_ωB97M-V_kJ_per_mol": 16.5, "centre": "Si3", "centre's_charge": 1.88, "centre's_neighbours": [{"atoms": "Si3–O8", "group": "O(Si), which leaves", "length_ang": 1.739, "bond_order": 0.56, "charge": -0.97, "hydrogen_bonds_accepted": 1}, {"atoms": "Si3–O2", "group": "O(Si)", "length_ang": 1.643, "bond_order": 0.7, "charge": -1.0, "hydrogen_bonds_accepted": 1, "angle_from_the_leaving_atom": 97}, {"atoms": "Si3–O4", "group": "O(Si)", "length_ang": 1.632, "bond_order": 0.73, "charge": -1.0, "hydrogen_bonds_accepted": 0, "angle_from_the_leaving_atom": 97}, {"atoms": "Si3–O6", "group": "O(Si)", "length_ang": 1.631, "bond_order": 0.72, "charge": -1.0, "hydrogen_bonds_accepted": 0, "angle_from_the_leaving_atom": 95}, {"atoms": "Si3–O12", "group": "OH₂", "length_ang": 2.113, "bond_order": 0.28, "charge": -0.7, "hydrogen_bonds_accepted": 0, "angle_from_the_leaving_atom": 178}]}, {"point": "intermediate 1", "what": "an adduct", "molecules": "Si₅H₁₄O₅ + H₃O⁺ + 2 H₂O", "free_energy_at_25_C_kJ_per_mol": {"ωB97M-V": 95.9, "PBE0-D3(BJ)": 96.7, "r²SCAN-D4": 95.5, "LC-ωPBE-D3(BJ)": 94.7, "ωB97M-V in C-PCM": 109.3}, "energy_without_thermal_terms_by_ωB97M-V_kJ_per_mol": 15.1, "centre": "Si3", "centre's_charge": 1.87, "centre's_neighbours": [{"atoms": "Si3–O8", "group": "O(Si), which leaves", "length_ang": 1.645, "bond_order": 0.7, "charge": -1.0, "hydrogen_bonds_accepted": 1}, {"atoms": "Si3–O2", "group": "O(Si)", "length_ang": 1.636, "bond_order": 0.71, "charge": -1.0, "hydrogen_bonds_accepted": 0, "angle_from_the_leaving_atom": 119}, {"atoms": "Si3–O4", "group": "O(Si)", "length_ang": 1.749, "bond_order": 0.55, "charge": -0.97, "hydrogen_bonds_accepted": 1, "angle_from_the_leaving_atom": 96}, {"atoms": "Si3–O6", "group": "O(Si)", "length_ang": 1.635, "bond_order": 0.72, "charge": -1.0, "hydrogen_bonds_accepted": 0, "angle_from_the_leaving_atom": 116}, {"atoms": "Si3–O11", "group": "OH₂", "length_ang": 2.05, "bond_order": 0.31, "charge": -0.7, "hydrogen_bonds_accepted": 0, "angle_from_the_leaving_atom": 87}], "imaginary_modes_counted_as_real_per_cm": ["25i"]}, {"point": "saddle 2", "what": "Between the two ends of its descents, H28 moves from O11 to O8.", "unstable_mode_per_cm": "402i", "that_mode_mostly_changes": ["O11–H28", "O8–H28"], "free_energy_at_25_C_kJ_per_mol": {"ωB97M-V": 96.8, "PBE0-D3(BJ)": 95.5, "r²SCAN-D4": 94.7, "LC-ωPBE-D3(BJ)": 92.6, "ωB97M-V in C-PCM": 103.9}, "energy_without_thermal_terms_by_ωB97M-V_kJ_per_mol": 21.1, "centre": "Si3", "centre's_charge": 1.88, "centre's_neighbours": [{"atoms": "Si3–O8", "group": "OH(Si), which leaves", "length_ang": 1.832, "bond_order": 0.46, "charge": -0.88, "hydrogen_bonds_accepted": 0}, {"atoms": "Si3–O2", "group": "O(Si)", "length_ang": 1.641, "bond_order": 0.71, "charge": -1.0, "hydrogen_bonds_accepted": 1, "angle_from_the_leaving_atom": 93}, {"atoms": "Si3–O4", "group": "O(Si)", "length_ang": 1.629, "bond_order": 0.73, "charge": -1.0, "hydrogen_bonds_accepted": 0, "angle_from_the_leaving_atom": 93}, {"atoms": "Si3–O6", "group": "O(Si)", "length_ang": 1.634, "bond_order": 0.71, "charge": -1.0, "hydrogen_bonds_accepted": 0, "angle_from_the_leaving_atom": 89}, {"atoms": "Si3–O12", "group": "OH₂", "length_ang": 1.922, "bond_order": 0.39, "charge": -0.69, "hydrogen_bonds_accepted": 0, "angle_from_the_leaving_atom": 177}], "other_changing_bonds": [{"atoms": "O8–H28", "length_ang": 1.162, "bond_order": 0.46}, {"atoms": "O11–H28", "length_ang": 1.262, "bond_order": 0.37}]}, {"point": "intermediate 2", "what": "an adduct", "molecules": "Si₅H₁₅O₅⁺ + 3 H₂O", "free_energy_at_25_C_kJ_per_mol": {"ωB97M-V": 85.9, "PBE0-D3(BJ)": 87.6, "r²SCAN-D4": 89.2, "LC-ωPBE-D3(BJ)": 82.7, "ωB97M-V in C-PCM": 89.3}, "energy_without_thermal_terms_by_ωB97M-V_kJ_per_mol": 14.1, "note": "It's the same molecule as intermediate 3, but for its conformer and any protons away from the centre, with a like group named as the one that leaves. So no saddle need be crossed between them.", "centre": "Si3", "centre's_charge": 1.89, "centre's_neighbours": [{"atoms": "Si3–O8", "group": "OH(Si), which leaves", "length_ang": 1.969, "bond_order": 0.35, "charge": -0.83, "hydrogen_bonds_accepted": 0}, {"atoms": "Si3–O2", "group": "O(Si)", "length_ang": 1.627, "bond_order": 0.73, "charge": -1.01, "hydrogen_bonds_accepted": 0, "angle_from_the_leaving_atom": 89}, {"atoms": "Si3–O4", "group": "O(Si)", "length_ang": 1.627, "bond_order": 0.73, "charge": -1.01, "hydrogen_bonds_accepted": 0, "angle_from_the_leaving_atom": 89}, {"atoms": "Si3–O6", "group": "O(Si)", "length_ang": 1.636, "bond_order": 0.7, "charge": -1.01, "hydrogen_bonds_accepted": 0, "angle_from_the_leaving_atom": 84}, {"atoms": "Si3–O13", "group": "OH₂", "length_ang": 1.808, "bond_order": 0.47, "charge": -0.71, "hydrogen_bonds_accepted": 0, "angle_from_the_leaving_atom": 180}], "imaginary_modes_counted_as_real_per_cm": ["63i"]}, {"point": "saddle 3", "what": "Between the two ends of its descents, Si3–O8 breaks.", "unstable_mode_per_cm": "97i", "that_mode_mostly_changes": ["Si3–O8"], "free_energy_at_25_C_kJ_per_mol": {"ωB97M-V": 87.3, "PBE0-D3(BJ)": 89.6, "r²SCAN-D4": 91.1, "LC-ωPBE-D3(BJ)": 86.0, "ωB97M-V in C-PCM": 93.4}, "energy_without_thermal_terms_by_ωB97M-V_kJ_per_mol": 14.4, "centre": "Si3", "centre's_charge": 1.92, "centre's_neighbours": [{"atoms": "Si3–O8", "group": "OH(Si), which leaves", "length_ang": 2.256, "bond_order": 0.21, "charge": -0.86, "hydrogen_bonds_accepted": 0}, {"atoms": "Si3–O2", "group": "O(Si)", "length_ang": 1.623, "bond_order": 0.72, "charge": -1.0, "hydrogen_bonds_accepted": 0, "angle_from_the_leaving_atom": 80}, {"atoms": "Si3–O4", "group": "O(Si)", "length_ang": 1.612, "bond_order": 0.76, "charge": -1.0, "hydrogen_bonds_accepted": 0, "angle_from_the_leaving_atom": 85}, {"atoms": "Si3–O6", "group": "O(Si)", "length_ang": 1.612, "bond_order": 0.76, "charge": -1.0, "hydrogen_bonds_accepted": 0, "angle_from_the_leaving_atom": 85}, {"atoms": "Si3–O13", "group": "OH₂", "length_ang": 1.756, "bond_order": 0.52, "charge": -0.72, "hydrogen_bonds_accepted": 0, "angle_from_the_leaving_atom": 179}]}, {"point": "the products' complex", "molecules": "Si₄H₁₀O₄ + SiH₄O + H₃O⁺ + 2 H₂O", "energy_without_thermal_terms_by_ωB97M-V_kJ_per_mol": -16.1, "centre": "Si3", "centre's_charge": 1.95, "centre's_neighbours": [{"atoms": "Si3–O8", "group": "OH(Si), which leaves", "length_ang": 3.942, "bond_order": 0, "charge": -0.88, "hydrogen_bonds_accepted": 1}, {"atoms": "Si3–O2", "group": "O(Si)", "length_ang": 1.615, "bond_order": 0.74, "charge": -1.01, "hydrogen_bonds_accepted": 0}, {"atoms": "Si3–O4", "group": "O(Si)", "length_ang": 1.611, "bond_order": 0.75, "charge": -1.01, "hydrogen_bonds_accepted": 0}, {"atoms": "Si3–O6", "group": "O(Si)", "length_ang": 1.616, "bond_order": 0.73, "charge": -1.01, "hydrogen_bonds_accepted": 0}, {"atoms": "Si3–O13", "group": "OH", "length_ang": 1.644, "bond_order": 0.71, "charge": -0.87, "hydrogen_bonds_accepted": 1}]}], "barrier": {"range_over_the_methods_kJ_per_mol": 11.4, "that_range_as_percent_of_ωB97M-V's_barrier": 12, "by_ωB97M-V_it_runs": "from the separate reactants to saddle 1", "its_parts_by_ωB97M-V_kJ_per_mol": {"energy_in_a_vacuum": -0.4, "the_continuum": 16.9, "zero_point_energy": 14.4, "thermal_enthalpy": -6.3, "minus_T_times_entropy": 74.3}, "the_same_rise_by_the_structures'_B3LYP-D4_kJ_per_mol": 105.1}, "rates": [{"celsius": 25, "barrier_by_ωB97M-V_kJ_per_mol": 98.9, "log10_of_the_rate_per_second_with_1_mol_per_L_of_etchant": {"ωB97M-V": -4.5, "PBE0-D3(BJ)": -4.9, "r²SCAN-D4": -4.5, "LC-ωPBE-D3(BJ)": -4.4, "ωB97M-V in C-PCM": -6.4}, "log10_of_the_dilute_rate_constant_from_the_separate_reactants_by_ωB97M-V_L_per_mol_s": -4.5}, {"celsius": 80, "barrier_by_ωB97M-V_kJ_per_mol": 111.6, "log10_of_the_rate_per_second_with_1_mol_per_L_of_etchant": {"ωB97M-V": -3.6, "PBE0-D3(BJ)": -3.9, "r²SCAN-D4": -3.6, "LC-ωPBE-D3(BJ)": -3.5, "ωB97M-V in C-PCM": -5.2}}, {"celsius": 160, "barrier_by_ωB97M-V_kJ_per_mol": 129.6, "log10_of_the_rate_per_second_with_1_mol_per_L_of_etchant": {"ωB97M-V": -2.7, "PBE0-D3(BJ)": -2.9, "r²SCAN-D4": -2.7, "LC-ωPBE-D3(BJ)": -2.5, "ωB97M-V in C-PCM": -3.9}}], "another_path": {"mechanism": "associative: the centre takes a new group, and the bond breaks afterwards", "points": ["the reactants' complex", {"point": "saddle 4", "what": "Between the two ends of its descents, Si3–O12 forms and H28 moves from O11 to O8.", "unstable_mode_per_cm": "520i", "that_mode_mostly_changes": ["O11–H28", "O8–H28"], "free_energy_at_25_C_kJ_per_mol": {"ωB97M-V": 100.8, "PBE0-D3(BJ)": 101.3, "r²SCAN-D4": 96.5, "LC-ωPBE-D3(BJ)": 98.5, "ωB97M-V in C-PCM": 100.5}, "energy_without_thermal_terms_by_ωB97M-V_kJ_per_mol": 23.0, "centre": "Si3", "centre's_charge": 1.88, "centre's_neighbours": [{"atoms": "Si3–O8", "group": "OH(Si), which leaves", "length_ang": 1.82, "bond_order": 0.46, "charge": -0.89, "hydrogen_bonds_accepted": 0}, {"atoms": "Si3–O2", "group": "O(Si)", "length_ang": 1.633, "bond_order": 0.73, "charge": -1.01, "hydrogen_bonds_accepted": 0, "angle_from_the_leaving_atom": 93}, {"atoms": "Si3–O4", "group": "O(Si)", "length_ang": 1.628, "bond_order": 0.71, "charge": -1.01, "hydrogen_bonds_accepted": 0, "angle_from_the_leaving_atom": 92}, {"atoms": "Si3–O6", "group": "O(Si)", "length_ang": 1.629, "bond_order": 0.71, "charge": -1.0, "hydrogen_bonds_accepted": 0, "angle_from_the_leaving_atom": 92}, {"atoms": "Si3–O12", "group": "OH₂", "length_ang": 1.951, "bond_order": 0.37, "charge": -0.69, "hydrogen_bonds_accepted": 0, "angle_from_the_leaving_atom": 177}], "other_changing_bonds": [{"atoms": "O8–H28", "length_ang": 1.185, "bond_order": 0.43}, {"atoms": "O11–H28", "length_ang": 1.234, "bond_order": 0.39}]}, "intermediate 2", "saddle 3", "the products' complex"], "barrier_at_25_C_kJ_per_mol": {"ωB97M-V": 100.8, "PBE0-D3(BJ)": 101.3, "r²SCAN-D4": 96.5, "LC-ωPBE-D3(BJ)": 98.5, "ωB97M-V in C-PCM": 100.5}}, "a_third_path": {"mechanism": "associative: the centre takes a new group, and the bond breaks afterwards", "points": ["the reactants' complex", {"point": "saddle 5", "what": "Between the two ends of its descents, Si3–O11 forms and H30 moves from O12 to O4.", "unstable_mode_per_cm": "515i", "that_mode_mostly_changes": ["O12–H30", "O4–H30"], "free_energy_at_25_C_kJ_per_mol": {"ωB97M-V": 102.8, "PBE0-D3(BJ)": 103.2, "r²SCAN-D4": 98.4, "LC-ωPBE-D3(BJ)": 100.5, "ωB97M-V in C-PCM": 102.4}, "energy_without_thermal_terms_by_ωB97M-V_kJ_per_mol": 23.0, "centre": "Si3", "centre's_charge": 1.88, "centre's_neighbours": [{"atoms": "Si3–O8", "group": "O(Si), which leaves", "length_ang": 1.628, "bond_order": 0.72, "charge": -1.01, "hydrogen_bonds_accepted": 0}, {"atoms": "Si3–O2", "group": "O(Si)", "length_ang": 1.63, "bond_order": 0.71, "charge": -1.0, "hydrogen_bonds_accepted": 0, "angle_from_the_leaving_atom": 121}, {"atoms": "Si3–O4", "group": "OH(Si)", "length_ang": 1.821, "bond_order": 0.46, "charge": -0.89, "hydrogen_bonds_accepted": 0, "angle_from_the_leaving_atom": 92}, {"atoms": "Si3–O6", "group": "O(Si)", "length_ang": 1.634, "bond_order": 0.73, "charge": -1.01, "hydrogen_bonds_accepted": 0, "angle_from_the_leaving_atom": 120}, {"atoms": "Si3–O11", "group": "OH₂", "length_ang": 1.949, "bond_order": 0.37, "charge": -0.69, "hydrogen_bonds_accepted": 0, "angle_from_the_leaving_atom": 85}], "other_changing_bonds": [{"atoms": "O4–H30", "length_ang": 1.185, "bond_order": 0.43}, {"atoms": "O12–H30", "length_ang": 1.234, "bond_order": 0.39}]}, {"point": "intermediate 3", "what": "an adduct", "molecules": "Si₅H₁₅O₅⁺ + 3 H₂O", "free_energy_at_25_C_kJ_per_mol": {"ωB97M-V": 86.2, "PBE0-D3(BJ)": 87.9, "r²SCAN-D4": 89.6, "LC-ωPBE-D3(BJ)": 83.0, "ωB97M-V in C-PCM": 89.9}, "energy_without_thermal_terms_by_ωB97M-V_kJ_per_mol": 14.1, "note": "It's the same molecule as intermediate 2, but for its conformer and any protons away from the centre, with a like group named as the one that leaves. So no saddle need be crossed between them.", "centre": "Si3", "centre's_charge": 1.9, "centre's_neighbours": [{"atoms": "Si3–O8", "group": "O(Si), which leaves", "length_ang": 1.627, "bond_order": 0.73, "charge": -1.01, "hydrogen_bonds_accepted": 0}, {"atoms": "Si3–O2", "group": "O(Si)", "length_ang": 1.626, "bond_order": 0.73, "charge": -1.01, "hydrogen_bonds_accepted": 0, "angle_from_the_leaving_atom": 121}, {"atoms": "Si3–O4", "group": "OH(Si)", "length_ang": 1.969, "bond_order": 0.35, "charge": -0.83, "hydrogen_bonds_accepted": 0, "angle_from_the_leaving_atom": 89}, {"atoms": "Si3–O6", "group": "O(Si)", "length_ang": 1.636, "bond_order": 0.7, "charge": -1.01, "hydrogen_bonds_accepted": 0, "angle_from_the_leaving_atom": 119}, {"atoms": "Si3–O13", "group": "OH₂", "length_ang": 1.809, "bond_order": 0.47, "charge": -0.71, "hydrogen_bonds_accepted": 0, "angle_from_the_leaving_atom": 91}], "imaginary_modes_counted_as_real_per_cm": ["52i"]}, "intermediate 2", "saddle 3", "the products' complex"], "barrier_at_25_C_kJ_per_mol": {"ωB97M-V": 102.8, "PBE0-D3(BJ)": 103.2, "r²SCAN-D4": 98.4, "LC-ωPBE-D3(BJ)": 100.5, "ωB97M-V in C-PCM": 102.4}}, "net_reaction": {"about": "That bond's reaction with the neutral reagent, between separate molecules in the continuum with no explicit water, each at 1 mol/L but for water, which is pure. Against eight measured equilibria, ωB97M-V's net reactions are 28 kJ/mol (109%) too favourable for the four in which HF replaces a borate's OH, and 6 (47%) off on average for the rest.", "smiles": "O + [SiH3]O[Si](O[SiH3])(O[SiH3])O[SiH3] >> O[SiH3] + O[Si](O[SiH3])(O[SiH3])O[SiH3]", "free_energy_at_25_C_kJ_per_mol": {"ωB97M-V": 7.6, "PBE0-D3(BJ)": 8.5, "r²SCAN-D4": 7.2, "LC-ωPBE-D3(BJ)": 10.4, "CCSD(T)": 9.8, "ωB97M-V in C-PCM": 8.5}, "energy_without_thermal_terms_by_ωB97M-V_kJ_per_mol": 19.2}, "starts_in_the_search": 9846, "doubts": ["Some of these results are doubtful; see the notes after them."], "series": ["Si–OSiH₃, with OH or OSiH₃ on the centre, in which what changes is the number of OSiH₃ groups on the centre", "Si–OSiH₃, with F or OSiH₃ on the centre, in which what changes is the number of OSiH₃ groups on the centre", "Si–OSiH₃, with OSiH₃ or CH₃ on the centre, in which what changes is the number of CH₃ groups on the centre", "Si–OSiH₃, with OSiH₃ or H on the centre, in which what changes is the number of H groups on the centre", "Si(OSiH₃)₃–OSiH₃ with each etchant"], "structures_ang": {"the separate cluster": ["Si -1.192 -1.717 2.276", "O -0.596 -0.362 1.550", "Si -0.119 0.371 0.189", "O 1.457 0.733 0.298", "Si 2.892 0.341 1.013", "O -0.957 1.737 -0.004", "Si -1.911 2.668 -0.976", "O -0.377 -0.610 -1.075", "Si 0.247 -1.410 -2.373", "H -0.313 -2.060 3.416", "H -2.563 -1.438 2.763", "H -1.220 -2.835 1.303", "H 3.979 0.722 0.084", "H 2.938 -1.116 1.281", "H 3.029 1.087 2.286", "H -2.137 1.975 -2.267", "H -3.203 2.896 -0.291", "H -1.230 3.962 -1.209", "H -0.202 -0.740 -3.615", "H 1.728 -1.398 -2.302", "H -0.251 -2.804 -2.345"], "the reactants' complex": ["Si 2.676 -1.236 0.822", "O 1.135 -0.609 0.712", "Si 0.363 0.727 0.198", "O 0.285 0.695 -1.426", "Si 0.034 1.784 -2.667", "O 1.115 2.060 0.686", "Si 2.260 3.006 1.402", "O -1.154 0.696 0.784", "Si -1.935 0.958 2.235", "O 0.368 -2.007 -2.427", "O -1.734 -2.544 -1.054", "O -2.942 -0.285 -1.267", "O -0.941 -2.533 1.396", "H 3.605 -0.154 1.221", "H 2.633 -2.302 1.844", "H 3.066 -1.789 -0.495", "H -1.097 2.671 -2.312", "H -0.275 0.989 -3.873", "H 1.266 2.580 -2.865", "H 2.596 2.444 2.731", "H 3.468 3.037 0.546", "H 1.700 4.367 1.547", "H -2.084 2.415 2.444", "H -3.258 0.308 2.130", "H -1.137 0.363 3.331", "H -2.462 0.223 -0.583", "H 1.163 -2.502 -2.173", "H 0.530 -1.087 -2.137", "H -1.440 -2.595 -0.074", "H -0.882 -2.398 -1.608", "H -3.872 -0.277 -0.991", "H -2.280 -1.681 -1.150", "H -0.164 -1.944 1.350", "H -0.604 -3.381 1.725"], "saddle 1": ["Si 2.070 1.068 -1.382", "O 0.628 0.302 -1.109", "Si -0.394 0.117 0.163", "O -1.533 -1.041 0.002", "Si -1.944 -2.488 0.684", "O -0.559 1.345 1.224", "Si -1.520 2.593 1.714", "O 0.700 -0.788 1.168", "Si 1.151 -0.455 2.736", "O -0.763 3.323 -2.282", "O 1.920 -2.676 -0.063", "O -1.775 1.216 -0.999", "O 0.926 -2.402 -2.352", "H 3.190 0.206 -0.937", "H 2.103 2.348 -0.637", "H 2.176 1.315 -2.837", "H -1.931 -2.382 2.162", "H -0.999 -3.545 0.255", "H -3.308 -2.818 0.214", "H -1.009 3.028 3.035", "H -1.436 3.718 0.755", "H -2.925 2.143 1.846", "H 2.003 -1.592 3.156", "H 1.933 0.800 2.810", "H -0.032 -0.368 3.621", "H -0.223 3.153 -3.071", "H -0.190 3.841 -1.695", "H 1.448 -1.932 0.476", "H 1.680 -3.531 0.339", "H 1.513 -2.643 -1.034", "H -1.384 1.973 -1.520", "H -2.240 0.654 -1.639", "H 0.559 -1.500 -2.288", "H 0.164 -2.982 -2.515"], "intermediate 1": ["Si -1.250 -0.802 3.075", "O -0.686 -0.784 1.526", "Si -0.182 0.177 0.301", "O -0.856 -0.856 -0.939", "Si -1.796 -2.212 -0.727", "O -0.987 1.530 -0.136", "Si -2.287 1.975 -1.050", "O 1.375 0.061 -0.219", "Si 2.530 -1.106 -0.406", "O 1.488 1.620 -2.776", "O 0.529 1.395 1.788", "O -0.030 -0.322 -3.287", "O 2.557 0.508 3.238", "H -1.965 -2.085 3.261", "H -0.123 -0.719 4.033", "H -2.181 0.330 3.296", "H -3.017 -1.897 0.049", "H -1.039 -3.295 -0.059", "H -2.177 -2.650 -2.091", "H -3.442 1.091 -0.766", "H -2.621 3.370 -0.685", "H -1.954 1.905 -2.492", "H 3.341 -1.204 0.832", "H 3.394 -0.703 -1.537", "H 1.896 -2.416 -0.684", "H 1.330 1.069 2.298", "H 1.636 1.483 -1.822", "H 1.043 2.480 -2.848", "H 0.739 2.292 1.481", "H -0.399 -0.566 -2.347", "H 0.588 0.517 -3.154", "H -0.785 -0.055 -3.843", "H 3.155 -0.085 2.755", "H 2.173 -0.047 3.937"], "saddle 2": ["Si 2.141 0.394 -1.761", "O 0.612 -0.009 -1.277", "Si -0.394 0.202 0.002", "O -1.611 -0.867 0.166", "Si -2.211 -2.061 1.133", "O -0.224 1.521 0.951", "Si -0.931 2.924 1.464", "O 0.714 -0.720 1.133", "Si 1.358 -0.134 2.579", "O -0.656 3.142 -2.548", "O 1.485 -2.868 0.317", "O -1.599 1.214 -1.102", "O 0.322 -2.905 -2.056", "H 2.620 -0.674 -2.664", "H 3.033 0.515 -0.584", "H 2.099 1.687 -2.486", "H -1.962 -1.736 2.557", "H -1.569 -3.353 0.798", "H -3.667 -2.145 0.881", "H -0.181 3.370 2.659", "H -0.846 3.952 0.401", "H -2.349 2.676 1.814", "H 2.114 -1.280 3.131", "H 2.269 1.000 2.325", "H 0.268 0.250 3.498", "H -0.534 3.916 -1.973", "H 0.227 2.959 -2.909", "H 1.082 -1.759 0.764", "H 1.164 -3.585 0.888", "H 1.048 -2.997 -0.580", "H -1.213 1.946 -1.694", "H -2.207 0.685 -1.644", "H 0.156 -1.948 -2.127", "H -0.559 -3.312 -2.052"], "intermediate 2": ["Si 1.040 0.305 -2.956", "O 0.006 -0.200 -1.777", "Si -0.274 -0.169 -0.175", "O -1.732 0.250 0.415", "Si -2.497 1.255 1.473", "O 0.980 -0.360 0.858", "Si 1.858 -1.431 1.755", "O 0.250 1.729 -0.149", "Si 1.533 2.391 0.737", "O -1.209 3.199 -1.641", "O 0.724 -3.604 -1.467", "O -1.906 -2.907 1.888", "O -0.764 -1.909 -0.204", "H 1.019 -0.709 -4.034", "H 2.410 0.430 -2.405", "H 0.598 1.614 -3.490", "H -1.603 1.565 2.613", "H -2.881 2.512 0.788", "H -3.709 0.557 1.955", "H 2.915 -0.659 2.442", "H 0.982 -2.094 2.750", "H 2.465 -2.452 0.868", "H 1.496 3.835 0.414", "H 2.808 1.797 0.293", "H 1.307 2.180 2.179", "H -0.313 2.354 -0.738", "H -1.691 3.877 -1.140", "H -0.703 3.685 -2.312", "H 0.736 -3.429 -2.422", "H 1.647 -3.501 -1.182", "H -2.741 -2.453 2.092", "H -1.343 -2.754 2.664", "H -0.191 -2.586 -0.699", "H -1.217 -2.318 0.607"], "saddle 3": ["Si 0.227 -2.670 1.203", "O 0.079 -1.296 0.297", "Si 0.024 0.326 0.342", "O 1.365 1.130 -0.048", "Si 2.664 1.157 -1.069", "O -1.421 1.028 0.206", "Si -2.898 0.936 -0.528", "O -0.166 -0.004 -1.882", "Si -0.168 -1.513 -2.600", "O 2.416 0.172 3.191", "O -1.801 0.005 3.570", "O -0.419 2.132 -3.378", "O 0.171 0.598 2.070", "H -0.886 -2.742 2.179", "H 1.523 -2.652 1.922", "H 0.171 -3.816 0.272", "H 2.355 1.990 -2.253", "H 3.009 -0.220 -1.491", "H 3.791 1.754 -0.319", "H -3.202 -0.469 -0.885", "H -3.897 1.439 0.441", "H -2.908 1.783 -1.741", "H 1.103 -2.213 -2.315", "H -1.311 -2.312 -2.108", "H -0.302 -1.295 -4.060", "H 3.099 0.790 2.884", "H 2.739 -0.708 2.935", "H -0.263 0.813 -2.462", "H -2.092 -0.900 3.369", "H -2.575 0.564 3.392", "H -1.208 2.636 -3.120", "H 0.324 2.740 -3.238", "H 1.075 0.440 2.536", "H -0.620 0.377 2.689"], "the products' complex": ["Si -0.332 -4.347 0.620", "O 0.150 -3.015 -0.228", "Si 0.437 -1.426 -0.256", "O 2.010 -1.132 -0.449", "Si 3.428 -0.356 -0.133", "O -0.081 -0.751 1.117", "Si -1.189 -0.356 2.267", "O 0.024 2.495 -0.273", "Si 1.056 2.937 0.949", "O 0.783 1.350 -2.610", "O -2.853 -0.075 -1.325", "O -2.613 2.150 -0.333", "O -0.377 -0.818 -1.548", "H -1.311 -5.092 -0.202", "H 0.849 -5.195 0.898", "H -0.958 -3.919 1.895", "H 4.515 -1.117 -0.789", "H 3.657 -0.299 1.329", "H 3.367 1.017 -0.687", "H -0.822 -1.030 3.534", "H -2.538 -0.792 1.835", "H -1.175 1.112 2.458", "H 0.234 3.688 1.923", "H 2.146 3.793 0.421", "H 1.653 1.750 1.606", "H 1.733 1.285 -2.799", "H 0.385 1.751 -3.400", "H 0.373 2.117 -1.120", "H -1.903 -0.425 -1.433", "H -2.775 0.917 -0.845", "H -2.975 2.199 0.567", "H -1.631 2.315 -0.249", "H -3.313 -0.678 -0.714", "H 0.046 -0.052 -2.024"], "saddle 4": ["Si 2.245 1.278 -1.550", "O 0.676 0.997 -1.131", "Si -0.280 0.653 0.148", "O -1.115 -0.744 0.183", "Si -1.740 -1.988 1.051", "O -0.534 1.804 1.273", "Si -1.660 2.755 2.016", "O 1.095 -0.059 1.102", "Si 1.677 0.437 2.601", "O 0.415 -2.118 -2.297", "O 1.664 -2.168 0.070", "O -1.778 1.328 -0.905", "O -1.833 -0.411 -2.850", "H 2.911 2.106 -0.517", "H 2.235 2.000 -2.842", "H 2.973 -0.004 -1.701", "H -1.739 -3.193 0.191", "H -3.128 -1.660 1.452", "H -0.922 -2.233 2.264", "H -1.030 3.308 3.235", "H -2.067 3.856 1.112", "H -2.844 1.940 2.378", "H 2.759 -0.519 2.925", "H 2.210 1.810 2.500", "H 0.604 0.361 3.615", "H 0.135 -3.019 -2.528", "H 1.049 -1.875 -2.992", "H 1.429 -1.093 0.628", "H 1.242 -2.185 -0.842", "H 2.622 -2.266 -0.064", "H -1.642 2.207 -1.300", "H -1.909 0.690 -1.685", "H -2.627 -0.966 -2.880", "H -1.092 -1.030 -2.660"], "saddle 5": ["Si -1.389 -1.653 3.123", "O -1.256 -0.952 1.634", "Si -0.311 -0.061 0.651", "O -0.983 -0.879 -0.830", "Si -2.130 -2.107 -0.899", "O -0.837 1.411 0.176", "Si -1.968 2.140 -0.776", "O 1.207 -0.533 0.301", "Si 2.262 -1.724 -0.101", "O 1.829 1.861 -1.764", "O 0.495 0.821 2.190", "O 0.421 -0.222 -2.682", "O 2.298 2.307 1.036", "H -0.142 -2.385 3.446", "H -1.641 -0.615 4.149", "H -2.530 -2.593 3.063", "H -3.412 -1.623 -0.347", "H -1.653 -3.294 -0.159", "H -2.269 -2.420 -2.338", "H -3.268 1.439 -0.656", "H -2.105 3.537 -0.308", "H -1.531 2.131 -2.192", "H 2.878 -2.269 1.132", "H 3.310 -1.137 -0.966", "H 1.560 -2.812 -0.824", "H 1.250 1.408 1.842", "H 1.402 2.688 -2.043", "H 2.697 1.878 -2.199", "H -0.099 1.415 2.681", "H -0.343 -0.581 -1.781", "H 0.948 0.583 -2.394", "H -0.091 0.042 -3.465", "H 2.184 2.142 0.072", "H 3.215 2.057 1.229"], "intermediate 3": ["Si -2.216 0.374 2.222", "O -0.883 0.786 1.347", "Si 0.089 0.335 0.124", "O -1.495 -0.269 -0.878", "Si -1.794 -1.858 -1.384", "O 0.555 -1.230 0.009", "Si 1.730 -2.338 0.346", "O 0.437 1.359 -1.092", "Si 0.477 1.489 -2.734", "O -3.178 1.589 -1.348", "O 3.796 1.107 -0.210", "O 1.811 0.191 3.514", "O 1.542 0.898 1.042", "H -3.427 0.963 1.604", "H -2.039 0.911 3.590", "H -2.352 -1.102 2.271", "H -0.744 -2.291 -2.326", "H -3.103 -1.784 -2.069", "H -1.876 -2.751 -0.213", "H 1.279 -3.632 -0.209", "H 3.006 -1.927 -0.286", "H 1.913 -2.447 1.813", "H 0.716 0.158 -3.340", "H -0.806 2.038 -3.231", "H 1.583 2.409 -3.083", "H -3.505 1.603 -2.262", "H -2.195 0.451 -1.092", "H -3.970 1.503 -0.792", "H 3.749 1.772 -0.917", "H 3.987 0.271 -0.667", "H 1.700 -0.771 3.597", "H 1.116 0.572 4.075", "H 1.661 0.629 2.013", "H 2.434 0.989 0.565"]}, "notes_on_the_results": {"doubts": ["For saddle 1: the surface is so flat that the vibrations don't confirm it as a saddle."]}, "run_times": ["search by a learned potential (OrbMol-v2) plus a model of solvation (34 atoms): 795 s on 32 vCPUs (AMD EPYC).", "convergence of saddles, with the descents to their ends, by B3LYP-D4 in C-PCM water, in PySCF, 5 runs (34 atoms): 930 to 1,400 s each on 16 vCPUs (AMD EPYC, Intel Xeon).", "relaxation of the lowest candidates by B3LYP-D4 in C-PCM water, in PySCF, 6 runs (34 atoms): 54 to 1,399 s each on 16 vCPUs (AMD EPYC, Intel Xeon).", "vibrations by B3LYP-D4 in C-PCM water, in PySCF, 10 runs (34 atoms): 996 to 1,475 s each on 32 vCPUs (AMD EPYC, Intel Xeon).", "def2-TZVPD single points in PySCF, in four functionals in SMD water, and in ωB97M-V also in C-PCM and a vacuum, 10 runs (34 atoms): 804 to 1,292 s each on 8 vCPUs (AMD EPYC, Intel Xeon).", "search by a learned potential (OrbMol-v2) plus a model of solvation, 3 runs (13 to 21 atoms): 213 to 310 s each on 16 vCPUs (AMD EPYC).", "relaxation of the lowest candidates by B3LYP-D4 in C-PCM water, in PySCF, 2 runs (18 to 21 atoms): 395 to 409 s each on 8 vCPUs (AMD EPYC).", "vibrations by B3LYP-D4 in C-PCM water, in PySCF, 2 runs (18 to 21 atoms): 315 to 614 s each on 16 vCPUs (AMD EPYC).", "relaxation of the lowest candidates by B3LYP-D4 in C-PCM water, in PySCF, 3 runs (3 to 13 atoms): 17 to 107 s each on 4 vCPUs (AMD EPYC).", "vibrations by B3LYP-D4 in C-PCM water, in PySCF, 3 runs (3 to 13 atoms): 7 to 149 s each on 4 vCPUs (AMD EPYC, Intel Xeon).", "search by a learned potential (OrbMol-v2) plus a model of solvation, 2 runs (3 to 6 atoms): 10 to 18 s each on 4 vCPUs (AMD EPYC).", "def2-TZVPD single points in PySCF, in four functionals in SMD water, and in ωB97M-V also in C-PCM and a vacuum, 5 runs (3 to 21 atoms): 18 to 406 s each on 4 vCPUs (AMD EPYC)."]}